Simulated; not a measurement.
{"formula": "PbHgIn2I4", "space_group": "C2/m", "property": "refractive index and optical absorption", "method": {"name": "r²SCAN+rVV10 by independent particles, moved to HSE06's gap, without excitons, local fields, phonons or spin–orbit coupling", "program": "dft", "known_error": "In our tests on 54 crystals with direct gaps over 1.2 eV, it missed the refractive index measured below the gap by 3% on average, while Abbe numbers were about a quarter too high, and absorption near the edge was often only half the measured."}, "notes": ["If p, d or f levels of Pb, Hg and I form a band edge, spin–orbit coupling mixes them, which can shrink the spread between polarisations.", "The onsets share the error of HSE06's gap. In our tests on 150 semiconductors to which it gave 1 to 4 eV, HSE06 missed the measured gap by 0.3 eV on average, and was up to about 1 eV too narrow in ionic ones.", "In our tests on five halides of Tl or Pb, HSE06's gap with the coupling was 0.4 to 1.0 eV narrower than the measured one.", "Coordinates of k are in the reciprocal axes of the conventional cell.", "The remaining notes are on the crystal's structure and ground state.", "With spin–orbit coupling a gap in r²SCAN+rVV10 is usually too narrow, so it needn't be nearer the real one than the gap without."], "caution": "Some of these results are doubtful; see the notes after them.", "values": {"refractive_index_at_long_wavelengths": 2.88, "electronic_permittivity": 8.3, "refractive_index_at_589_nm": 3.54, "refractive_index_at_589_nm_by_polarisation": {"at 30° from c": 3.16, "at 51° from a": 3.35, "along b": 4.05}, "birefringence_at_long_wavelengths": 0.365, "birefringence_at_589_nm": 0.887, "abbe_number": null, "onset_of_direct_absorption_at_1_per_μm_eV": 1.9, "onset_above_band_gap_eV": 0.51, "onset_of_direct_absorption_at_10_per_μm_eV": 2.4, "direct_absorption_at_589_nm_per_μm": 1.9, "efficiency_of_an_ideal_solar_cell_0.5_μm_thick_by_direct_absorption_percent": 16.3}, "structure": {"cell": {"a": 13.565, "b": 4.694, "c": 10.065, "beta": 111.55}, "sites": [["Pb", "2a", 0, 0, 0], ["Hg", "2d", 0, 0.5, 0.5], ["In", "4i", 0.1606, 0, 0.668], ["I", "4i", 0.1652, 0, 0.3247], ["I", "4i", 0.3753, 0, 0.0877]], "relaxed_in": "r²SCAN+rVV10", "starting_structure": "a calculated one from the Alexandria database"}, "ground_state": {"method": "r²SCAN+rVV10", "program": "dft", "energy_above_hull_meV_per_atom": 26, "magnetic_order": "none"}, "notes_on_the_results": {"notes": ["Every transition is moved up by 0.28 eV, which makes the least direct gap 1.84 eV, as in HSE06. The band gap in HSE06 is 1.40 eV, and without phonons nothing is absorbed between the two.", "The transition across r²SCAN+rVV10's least direct gap, at the zone-boundary point k = (0.5, 0.5, −0.5), is allowed: its Kane energy 2|p|²/m is 1.56 eV, as a mean over polarisations.", "Some polarisation reaches 1 per μm at 1.87 eV, and at 2.20 eV all of them do, a spread of 0.33 eV. The first polarisation lies along b and the last at 11° from a, 90° apart.", "Up to 9 eV, the mean ε₂, smoothed by 0.1 eV, has a peak of 13 at 3.9 eV.", "Light of 589 nm lies above the direct gap, so the index there is the real part of a complex one, which we haven't tested and which can change fast with the wavelength. The mean index rises by 0.3311 from 656 to 486 nm, for an Abbe number of 7.7, which doesn't count, since the crystal absorbs at or near those wavelengths.", "Sunlight (AM1.5G) offers 33.0 mA/cm² above the band gap of 1.40 eV, of which a film 500 nm thick on a mirror, with no reflection at its front, absorbs 16.3 by direct transitions. With only the radiative loss of a perfect absorber with that gap, a film's efficiency would be 16.3%. With so indirect a gap a real film also absorbs with a phonon's help, as silicon does, and could be far more efficient.", "Spin–orbit coupling, which is left out, narrows the least direct gap by 0.22 eV, and may move the onsets by as much. The absorption at 589 nm could then be much stronger.", "The remaining notes are on the crystal's structure and ground state.", "Spin–orbit coupling narrows the gap in r²SCAN+rVV10 little, if at all. In our tests on such compounds of Pb, Bi or Po, that gap was typically 20 to 30% narrower than HSE06's, which may itself be too wide."]}, "run_times": {"this_property": ["HSE06 single point with band energies (8 atoms, 60 k-points, bands at 6 k-points): 16 s on 16 vCPUs (AMD EPYC).", "r²SCAN+rVV10 single point with independent-particle optics (8 atoms, 60 k-points, 115 bands, k·p interpolation between the k-points): 77 s on 4 vCPUs (Intel Xeon).", "r²SCAN+rVV10 single point with independent-particle optics (8 atoms, 60 k-points, 1 k-point for the optics, 18 empty bands): 44 s on 4 vCPUs (Intel Xeon).", "Together these used 12 vCPU-minutes."]}}